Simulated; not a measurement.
{"formula": "Ni2PtSi", "space_group": "P4/mmm", "property": "plasma frequency and Fermi velocity", "method": {"name": "r²SCAN", "program": "The DFT code and BoltzTraP2 26.3.1", "known_error": "In our tests on 28 metals, its plasma frequencies missed the measured ones by 13% in the median and were mostly too high, most of all in the magnets Fe and FeSn, at 1.7 and 2.6 times the measured."}, "notes": ["BoltzTraP2 interpolated the bands from 364 irreducible k-points. The sums over the Fermi surface are at 300 K, without spin–orbit coupling. The plasma frequency is Drude's, unscreened. All electrons are taken to have one mean free path λ, which isn't calculated. Correlations that make electrons heavier are left out."], "structure": {"cell": {"a": 3.604, "c": 3.65}, "sites": [["Ni", "2e", 0, 0.5, 0.5], ["Pt", "1a", 0, 0, 0], ["Si", "1c", 0.5, 0.5, 0]], "relaxed_in": "r²SCAN", "starting_structure": "a calculated one from the Alexandria database"}, "values": {"plasma_frequency_eV": 2.51, "rms_fermi_velocity_1e5_m_per_s": 2.85, "resistivity_times_mean_free_path_1e-16_ohm_m2": 22.8, "lowest_plasma_frequency_eV": 2.44, "highest_plasma_frequency_eV": 2.55, "resistivity_times_mean_free_path_along_best_axis_1e-16_ohm_m2": 21.9, "resistivity_times_mean_free_path_along_worst_axis_1e-16_ohm_m2": 23.4}, "ground_state": {"method": "r²SCAN", "program": "dft", "energy_above_hull_meV_per_atom": 64, "magnetic_order": "none"}, "notes_on_the_results": {"notes": ["The plasma frequency is 2.55 eV in the ab plane and 2.44 along c, with a root mean square of 2.51. On their own k-mesh, these sums have 0.35 states per eV and atom at the Fermi level.", "The resistivity times λ is 23.4 × 10⁻¹⁶ Ω m² in the ab plane and 21.9 along c, with a harmonic mean of 22.8.", "The remaining notes are on the crystal's structure and ground state.", "Another structure of this formula, one from Alexandria in space group Fmmm, lies 14 meV per atom below the crystal."]}, "run_times": {"this_property": ["r²SCAN single point with band energies, 3 runs (4 atoms, 896 k-points): from 9 s (bands at 150 k-points) to 13 s (bands at 320 k-points) on 4 vCPUs (Intel Xeon), summing to 33 s.", "BoltzTraP2, band interpolation and Boltzmann transport, 2 runs (4 atoms, 4 bands): 4 s (150 irreducible k-points) and 4 s (364 irreducible k-points) on 4 vCPUs (Intel Xeon).", "Together these used 2.7 vCPU-minutes."]}}